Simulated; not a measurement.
{"formula": "Mn(AsF6)2", "space_group": "I-42d", "property": "lattice thermal conductivity", "of": {"temperature_K": 600}, "method": {"name": "the phonons' Boltzmann equation with three-phonon, four-phonon and isotope scattering but none by spins, and wave-like tunnelling between branches, on forces from r²SCAN+U", "program": "The DFT code, phono3py 4.13 and FourPhonon 1.3, with our own scripts for the force constants", "known_error": "In our tests near 300 K, some in PBEsol, crystals that were too anharmonic for this method or had imaginary modes came out at 0.3 to 4 times the measured value."}, "notes": ["The forces are those of the antiferromagnetic state that was calculated, at 0 K. Heat that the spins carry is left out, and so is their scattering of phonons. That scattering would lower the lattice's part, above all where the spins are disordered. In our test at 300 K, MnF₂, MnO and MnTe, and NiO and Fe₂O₃ with a U, came out at 0.7 to 1.4 times their measured conductivities, but Cr₂O₃ at 3.4 times.", "An element's sites are numbered in the order in which the structure lists them.", "Wavevectors q are in the reciprocal axes of the conventional cell.", "The remaining notes are on the crystal's structure and ground state.", "In our tests on five chlorides and bromides, the gap in r²SCAN with a U was up to 1.5 eV too narrow. We have tested no fluoride, whose gap may be several eV too narrow.", "r²SCAN+U can choose the wrong magnetic order, or give one to a crystal that really has none."], "caution": "Some of these results are doubtful; see the notes after them.", "values": {"conductivity_W_per_m_K": null}, "structure": {"cell": {"a": 7.496, "c": 15.316}, "sites": [["Mn", "4a", 0, 0, 0], ["As", "8c", 0, 0, 0.2185], ["F", "16e", 0.0405, 0.1514, 0.8672], ["F", "16e", 0.0445, 0.1605, 0.7068], ["F", "16e", 0.0634, 0.2287, 0.2158]], "relaxed_in": "r²SCAN+U (U = 1.7 eV on Mn)", "starting_structure": "a measured one from the Crystallography Open Database"}, "ground_state": {"method": "r²SCAN+U", "program": "dft", "energy_above_hull_meV_per_atom": 0, "magnetic_order": "antiferromagnetic", "kind_of_order_is_decided_in_this_method": false}, "notes_on_the_results": {"notes": ["The conductivity isn't settled, since at 600 K the calculated widths of its phonons are on average 30.9% of their frequencies, counting none as over 100%, and we trust this perturbation theory only up to 8%. Without four-phonon scattering, whose calculated rates are unsure once they are so high, the mean width would be 11.1%. The fitted force constants give no imaginary phonon.", "The solution itself came to 0.86 W/(m K), as a mean over directions. That and the figures below may be far off, and count as no values. In our tests, crystals that were too anharmonic mostly came out at 0.4 to 0.9 times their measured conductivities, but CuI at 4 times. The force constants were fitted to the forces in 48 randomly displaced supercells, with Born charges found by perturbation theory with PBEsol+U, on the crystal as relaxed in that, with a U of 3.9 eV on Mn.", "By direction, the solution came to 0.85 W/(m K) in the plane of a and b, and 0.86 along c.", "The heat capacity is 2.68 MJ/(m³ K). In displacements as large as classical thermal motion's, the cubic forces are 20% of the harmonic ones. The strongest bonds set that figure, which says little of a loosely held atom. Over all the modes, most of which carry little heat, the phonons' widths are on average 30.9% of their frequencies, and would be 11.1% without four-phonon scattering. Four-phonon collisions make 51% of the scattering of those that carry the heat.", "Half of the heat is carried by phonons below 42 cm⁻¹, and nine tenths below 559, in a spectrum that reaches 774 and whose widest gap runs from 429 to 525. Half is carried by free paths of over 0.25 nm, in modes that hold 2.1% of the heat capacity. Half is carried by phonons that are faster than 1.2 km/s, and half by those that live longer than 0.35 ps. These medians follow whichever modes still carry the heat, so more scattering can raise them.", "By frequency, in steps of 100 cm⁻¹ from zero, the shares of the heat are 55, 16, 2, 7, 7, 6 and 6%, with 1% above 700. By branch, counted from the lowest at each wavevector, the first 6 carry 20, 25, 3, 1, 1 and 1%, and the other 84 together 49%.", "These are the 8 modes with the largest shares of the heat on this mesh of 150 wavevectors, each with its number of equivalent wavevectors, its frequency, speed and lifetime, and their joint share: branch 2 at q = (1/5, 0, 0), ×4, 14 cm⁻¹, 1.6 km/s, 3.3 ps, 8.9%; branch 1 at q = (1/5, 0, 1/3), ×8, 12 cm⁻¹, 1.4 km/s, 1.3 ps, 4.0%; branch 1 at q = (0, 0, 1/3), ×2, 12 cm⁻¹, 1.5 km/s, 4.2 ps, 3.9%; branch 2 at q = (0, 0, 1/3), ×2, 12 cm⁻¹, 1.5 km/s, 4.2 ps, 3.9%; branch 2 at q = (1/5, 0, 1/3), ×8, 23 cm⁻¹, 1.6 km/s, 0.80 ps, 3.7%; branch 1 at q = (1/5, 1/5, 1/3), ×8, 23 cm⁻¹, 1.3 km/s, 1.0 ps, 2.8%; branch 1 at q = (1/5, 0, 0), ×4, 5 cm⁻¹, 0.69 km/s, 4.9 ps, 2.5%; branch 2 at q = (1/5, 1/5, 0), ×4, 25 cm⁻¹, 1.6 km/s, 1.1 ps, 2.5%. The modes nearest Γ also stand for the longer waves that the mesh misses, so their shares, and those of the lowest frequencies, depend on the mesh. The four-phonon rates are sampled at random, so the lifetime and share of a mode that is scattered mostly that way can be far off.", "It would be 11% higher without four-phonon scattering, the same with one isotope of each element, and the same by relaxation times. Tunnelling between modes gives 94% of it, or 0.81 W/(m K), which is left out of the shares of the heat above. In grains of 100 nm, whose walls scatter every phonon, it is 0.86 W/(m K), or 100% as much. Of the heat in those grains, tunnelling aside, half is carried below 46 cm⁻¹ and nine tenths below 562, and the lowest three branches carry 48%. Tunnelling isn't calculated again for the mean values without four-phonon scattering, with one isotope of each element and in grains, but is held at 0.81 W/(m K).", "By the fitted force constants, the lowest optical mode at Γ is 35 cm⁻¹, moving the atoms mostly perpendicular to c, with 75% of its kinetic energy on F (53% on F2 and 13% on F3) and 25% on As; and the lowest mode of the waves that double the cell, at q = (1/2, 0, 1/2), is 17 cm⁻¹, moving the atoms mostly perpendicular to c, with 54% of its kinetic energy on F (19% on F3 and 18% on F2), 29% on As and 17% on Mn. Under 40 cm⁻¹ the fit can be off by tens of cm⁻¹, and can hide a weak instability.", "At 600 K its phonons are strongly damped. Heat then also shifts their frequencies, which is left out, and can change the value by a third or more.", "In its harmonic spectrum, by frozen waves, a mode at Γ or on the zone's boundary is too soft, beside the calculation's noise, to be sure of its frequency or that it's real.", "The remaining notes are on the crystal's structure and ground state.", "The magnetic order is undecided, since the lowest states are too close to rank with confidence.", "The gap depends on the order: in r²SCAN+U and on the same k-points, another state, with a net moment of 5.0 μB per formula unit, has a gap that is 0.16 eV narrower."]}, "run_times": {"this_property": ["Drawing of randomly displaced supercells: 2 s on 4 vCPUs (AMD EPYC).", "r²SCAN+U single point, 52 runs (spin-polarised): from 20 s (90 atoms, 4 k-points) to 65 s (150 atoms, 4 k-points) on 16 vCPUs (AMD EPYC), summing to 33 min.", "PBEsol+U single point (30 atoms, 3×3×3 k-mesh, spin-polarised): 40 s on 4 vCPUs (AMD EPYC).", "PBEsol+U single point (30 atoms, 5×5×5 k-mesh, spin-polarised): 22 s on 16 vCPUs (AMD EPYC).", "PBEsol+U relaxation (30 atoms, 3×3×3 k-mesh, spin-polarised, 7 steps): 21 s on 16 vCPUs (AMD EPYC).", "PBEsol+U single point with band energies, 2 runs (30 atoms, 5×5×5 k-mesh, spin-polarised): 31 s (bands at 12 k-points) and 53 s (bands at 51 k-points) on 16 vCPUs (AMD EPYC).", "PBEsol+U DFPT permittivity and Born charges with their ground state (30 atoms, 3×3×3 k-mesh, spin-polarised): 3.0 min on 16 vCPUs (AMD EPYC).", "phono3py and FourPhonon, phonon Boltzmann transport with three-phonon scattering and randomly sampled four-phonon processes, after a fit of force constants to given forces (30 atoms, 150 three-phonon q-points): 3.6 min on 16 vCPUs (AMD EPYC).", "Together these used 11 vCPU-hours."]}}